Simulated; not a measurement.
{"formula": "Ba3Se2S", "space_group": "P-3m1", "property": "Seebeck coefficient against doping and temperature", "of": {"carriers": "electrons"}, "method": {"name": "Boltzmann equation at a constant relaxation time, on r²SCAN's bands with spin–orbit coupling and without rVV10", "program": "The DFT code and BoltzTraP2 26.3.1", "known_error": "In our only tests with gaps over 1 eV in r²SCAN, on three oxides and TiCoSb, whose gaps reach 2.2 eV, it fell short of all 14 measured coefficients, typically by a third. Our checks add no k-points between the lines that a note describes, so a value can occasionally be off by several times what they show, above all where many bands cross near an edge, as in a supercell."}, "notes": ["Each mass is that of one parabolic band with as many electrons and the same conductivity or Seebeck coefficient.", "The values without an axis are for grains of all orientations side by side.", "While one sign of carrier conducts, the coefficient depends on how the relaxation time changes with energy, and not on its length. The second set of values has scattering in proportion to the density of states, which in doped crystals missed measurements by more, nearly always falling short, and sometimes had the wrong sign.", "The highest power factor is sought among the dopings of 10¹⁷ to 10²¹ per cm³ that give the coefficient the carriers' own sign, and leave the Fermi level within 0.5 eV of the gap.", "Doping only moves the Fermi level in the static crystal's bands, which is crude at 10²¹ per cm³. Phonon drag and polarons are left out, and whether the crystal can be so doped or so heated isn't calculated.", "The remaining notes are on the crystal's structure and ground state.", "The gap in r²SCAN+rVV10 is typically 20 to 30% too narrow, by our tests."], "structure": {"cell": {"a": 4.621, "c": 11.323}, "sites": [["Ba", "1a", 0, 0, 0], ["Ba", "2d", "1/3", "2/3", 0.3405], ["Se", "2d", "1/3", "2/3", 0.8298], ["S", "1b", 0, 0, 0.5]], "relaxed_in": "r²SCAN+rVV10", "starting_structure": "a calculated one from the Open Quantum Materials Database"}, "values": {"net_doping_per_cm3": [1e+18, 1e+19, 1e+20, 1e+21], "seebeck_coefficient_microvolt_per_K": {"300 K": [-500, -304, -128, -32], "600 K": [-590, -392, -203, -63], "900 K": [-643, -445, -251, -90]}, "seebeck_coefficient_with_scattering_by_density_of_states_microvolt_per_K": {"300 K": [-455, -261, -94, -18], "600 K": [-544, -347, -161, -39], "900 K": [-595, -398, -207, -59]}, "seebeck_coefficient_by_axis_microvolt_per_K": {"a": {"300 K": [-500, -304, -128, -32], "600 K": [-590, -392, -203, -63], "900 K": [-643, -445, -252, -92]}, "c": {"300 K": [-500, -304, -128, -32], "600 K": [-590, -392, -202, -62], "900 K": [-642, -444, -250, -86]}}, "conductivity_over_relaxation_time_1e18_per_ohm_m_s": {"300 K": [0.065, 0.65, 6.4, 60], "600 K": [0.064, 0.64, 6.3, 59], "900 K": [0.062, 0.62, 6.2, 58]}, "conductivity_over_relaxation_time_by_axis_1e18_per_ohm_m_s": {"a": {"300 K": [0.065, 0.65, 6.4, 60], "600 K": [0.064, 0.64, 6.3, 59], "900 K": [0.063, 0.63, 6.2, 59]}, "c": {"300 K": [0.065, 0.65, 6.4, 59], "600 K": [0.064, 0.63, 6.3, 59], "900 K": [0.062, 0.62, 6.2, 57]}}, "fermi_level_above_the_conduction_band_bottom_eV": {"300 K": [-0.08, -0.02, 0.07, 0.33], "600 K": [-0.22, -0.1, 0.04, 0.32], "900 K": [-0.39, -0.21, -0.01, 0.31]}, "conductivity_mass_in_electron_masses": {"300 K": [0.43, 0.43, 0.44, 0.47], "600 K": [0.44, 0.44, 0.45, 0.48], "900 K": [0.45, 0.45, 0.45, 0.48]}, "seebeck_mass_in_electron_masses": {"300 K": [1.1, 1.1, 1.1, 1.1], "600 K": [1.1, 1.1, 1.1, 1.1], "900 K": [1.1, 1.1, 1.1, 1.1]}, "highest_power_factor_over_relaxation_time_1e10_W_per_m_K2_s": {"300 K": 10, "600 K": 29, "900 K": 52}, "doping_at_that_power_factor_per_cm3": {"300 K": 9e+19, "600 K": 3e+20, "900 K": 4e+20}, "seebeck_coefficient_at_that_power_factor_microvolt_per_K": {"300 K": -135, "600 K": -134, "900 K": -139}, "gap_of_these_bands_eV": 2.27}, "ground_state": {"method": "r²SCAN+rVV10", "program": "dft", "energy_above_hull_meV_per_atom": 4, "magnetic_order": "none"}, "notes_on_the_results": {"notes": ["The bands have a gap of 2.27 eV, against a gap of 2.38 eV without spin–orbit coupling.", "Within 0.3 eV of their bottom, the conduction bands have minima at M (3 valleys). Valleys with a barrier of under 15 meV between them count as one. Where two bands cross, the interpolation can make the crossing look like a valley.", "The sums count the calculated bands' states within 1.2 eV of the band edges, with BoltzTraP2's limit on the Fermi function's argument (fd._FD_XMAX) set to 60. For the second set, our script finds the mean squared velocity at each energy in bins of 0.005 meV, on up to eight randomly shifted k-meshes.", "BoltzTraP2 interpolated the bands from 524 k-points that symmetry leaves distinct, and misses further points near the edges by about 1 meV. The crystal's lattice planes lie up to 11.3 Å apart, so each k-point near a band edge was put on a line of 12 across the zone, at right angles to those planes. As a check, the sums were repeated with lines of half as many, and with a Fourier series that is smoother from one line to the next, each time with other random shifts. That changes the given tables of Seebeck coefficients and conductivities by 3% or less, with a coefficient's size taken as at least 86 μV/K and at most 500."]}, "run_times": {"this_property": ["r²SCAN single point, 2 runs (6 atoms): 7 s (50 k-points) and 9 s (243 k-points) on 4 vCPUs (AMD EPYC).", "r²SCAN single point with band energies, 2 runs (6 atoms, 50 k-points): 7 s (bands at 20 k-points) and 8 s (bands at 52 k-points) on 4 vCPUs (AMD EPYC).", "r²SCAN+SOC single point with band energies, 3 runs (6 atoms, 50 k-points): from 5 s (bands at 31 k-points) to 25 s (bands at 134 k-points) on 16 vCPUs, summing to 52 s.", "r²SCAN+SOC single point with band energies, 2 runs (6 atoms, 50 k-points, bands at 161 k-points): 2.0 to 3.4 min each on 4 vCPUs (Intel Xeon).", "BoltzTraP2, band interpolation and Boltzmann transport, 3 runs (6 atoms, 9 bands): from 11 s (524 irreducible k-points) to 17 s (389 irreducible k-points) on 4 vCPUs (AMD EPYC), summing to 45 s.", "BoltzTraP2, band interpolation and search for valleys (6 atoms, 9 bands, 208 irreducible k-points): 2 s on 4 vCPUs (AMD EPYC).", "Together these used 41 vCPU-minutes."]}}